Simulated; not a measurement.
{"formula": "RhIr2O6", "space_group": "P321", "property": "magnetic ground state among collinear orders", "method": {"name": "r²SCAN", "program": "The DFT code, and the DFT code for spin–orbit coupling, in r²SCAN's locally collinear form", "known_error": "On oxides and halides that come out as metals without a U in our tests, it told rightly whether a magnet has a net moment or is an antiferromagnet in 25 of 44, and gave moments to 32 of 38 that have no magnetic order. Its competing phases and elements may have used any of our builds. Put on one zero, their energies agreed within 0.13 meV per atom in nine of ten, but about one magnetic run in fifty ended in another state."}, "notes": ["The moments are spins alone, and a site's is that within a sphere whose radius is about 0.4 of its atom's shortest bond.", "A label such as Rh1 counts that element's sites, in the structure's order.", "The values with spin–orbit coupling rest on a further run, with no atom moved and the spins started along c. All the others leave it out.", "The polarisation is averaged over about 0.1 eV.", "Without a U, r²SCAN can turn an insulating oxide or halide with moments into a metal.", "r²SCAN can give a metal moments that are too large, or that the real one lacks, and can choose the wrong order."], "caution": "Some of these results are doubtful; see the notes after them.", "structure": {"cell": {"a": 8.73, "c": 4.241}, "sites": [["Rh", "1a", 0, 0, 0], ["Rh", "2d", "1/3", "2/3", 0.4941], ["Ir", "3e", 0.3499, 0, 0], ["Ir", "3f", 0.6839, 0, 0.5], ["O", "6g", 0.1029, 0.2232, 0.2374], ["O", "6g", 0.1117, 0.5756, 0.247], ["O", "6g", 0.2131, 0.4435, 0.7364]], "relaxed_in": "r²SCAN", "starting_structure": "a calculated one from the Alexandria database"}, "values": {"magnetic_order": "ferromagnetic", "kind_of_order_is_decided_in_this_method": true, "net_moment_μB_per_formula_unit": 1.45, "magnetisation_T": 0.18, "site_moments_μB": {"Rh1": 0.12, "Rh2": 0.13, "Ir1": 0.26, "Ir2": 0.22, "O1": 0.09, "O2": 0.08, "O3": 0.13}, "spin_polarisation_at_fermi_level_percent": 6, "with_spin_orbit": {"sizes_of_spin_moments_μB": {"Ir": {"from": 0.11, "to": 0.18}}, "net_spin_moment_μB_per_formula_unit": 0.81}, "without_it_on_the_same_k_points": {"sizes_of_spin_moments_μB": {"Ir": {"from": 0.22, "to": 0.26}}, "net_spin_moment_μB_per_formula_unit": 1.46}, "list_of_orders": [{"order": "parallel spins", "energy_meV_per_magnetic_atom": 0}, {"order": "spins opposed in all of the Ir1–Ir1 pairs at 4.24 Å (0.3 μB on only half of the Ir)", "energy_meV_per_magnetic_atom": 9.2}, {"order": "no moments", "energy_meV_per_magnetic_atom": 16.6}]}, "ground_state": {"method": "r²SCAN", "program": "The DFT code, and the DFT code for spin–orbit coupling, in r²SCAN's locally collinear form", "energy_above_hull_meV_per_atom": 93}, "notes_on_the_results": {"notes": ["The run with the coupling was started afresh, and also from larger moments. The starts ended within 0.1 meV per atom of each other, and the first is given. With the coupling, single spins ended up to 30° from their starting order and axis, so its changes include that.", "With spin–orbit coupling, Ir's spin density can point many ways within each atom, and r²SCAN has no unique form for that. The run with it takes the locally collinear form, which follows the spin's direction at each point. The gap and Ir's spin can depend strongly on that choice, and on the code. The projected form, which is the DFT code's default and takes only the spin along one axis, tends to give narrower gaps, and the multicollinear form wider ones. None is known to be the most accurate.", "The integral of the spin density's size, whatever its direction, is 0.92 μB per formula unit with the coupling and 1.50 without it.", "By their coarse meshes of k-points, the list's energies can be several meV off.", "This is the lowest state found from 12 collinear starts. The list's distances and energies, per magnetic atom, are from rougher runs with fewer k-points, on the structure relaxed from parallel spins. With the two compared states relaxed and with the full k-points, the best other state lies 8.4 meV per magnetic atom higher. The atoms that count as magnetic here are 2/3 of the Rh and all of the Ir."]}}